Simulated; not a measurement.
{"formula": "SrMg2Hf2O7", "space_group": "I4/mmm", "property": "relaxed structure and formation energy", "method": {"name": "r²SCAN", "program": "dft", "known_error": "On oxides and halides in our tests, it missed measured formation enthalpies by 0.07 eV per atom and volumes by 1% on average. Its competing phases and elements may have used one too. Put on one zero, their energies agreed within 0.13 meV per atom in nine of ten, but about one magnetic run in fifty ended in another state."}, "notes": ["A learned potential took the relaxation's first steps, and DFT finished it. No distortion of lower symmetry was looked for, except any that an order of spins or orbitals brings, so the crystal may be unstable against one.", "The values with spin–orbit coupling rest on a further run, with no atom moved. All the others leave it out.", "The hull is built from a list of measured and predicted phases of these elements, in the same method. Most of those were relaxed by a learned potential and then loosely by DFT, which in a few left the potential's cell as it was.", "In our tests the cohesive energies of 22 transition metals missed by 0.4 eV per atom on average, and a compound carries its elements' errors in proportion.", "A label such as O1 counts that element's sites, in the structure's order.", "The formation energy is relative to fcc Sr (ferromagnetic in r²SCAN, unlike the real metal; the moments lower that metal by about 8 meV per Sr atom), hcp Mg, hcp Hf and O₂ molecules.", "Our list of phases has no other structure of this formula, so none was compared.", "The gap in r²SCAN is typically 20 to 30% too narrow, by our tests."], "structure": {"cell": {"a": 4.136, "c": 17.422}, "sites": [["Sr", "2a", 0, 0, 0], ["Mg", "4d", 0, 0.5, 0.25], ["Hf", "4e", 0, 0, 0.3838], ["O", "2b", 0, 0, 0.5], ["O", "4e", 0, 0, 0.263], ["O", "8g", 0, 0.5, 0.1196]], "relaxed_in": "r²SCAN", "before_relaxation": {"source": "a calculated one from the Alexandria database", "space_group": "I4/mmm", "cell": {"a": 4.16, "c": 17.592}, "sites": [["Sr", "2a", 0, 0, 0], ["Mg", "4d", 0, 0.5, 0.25], ["Hf", "4e", 0, 0, 0.3843], ["O", "2b", 0, 0, 0.5], ["O", "4e", 0, 0, 0.2641], ["O", "8g", 0, 0.5, 0.1189]]}}, "values": {"formation_energy_eV_per_atom": -3.388, "energy_above_hull_meV_per_atom": 74, "cohesive_energy_eV_per_atom": 6.54, "band_gap_eV": 4.29, "gap_is_direct": false, "least_direct_gap_eV": 4.76, "density_g_per_cm3": 6.74, "volume_Å3_per_atom": 12.42, "magnetic_order": "none", "formation_energy_with_spin_orbit_eV_per_atom": -3.387, "band_gap_with_spin_orbit_eV": 4.26, "least_direct_gap_with_spin_orbit_eV": 4.65, "dimensions_of_bonding": 3, "is_polar": false, "nearest_neighbours_Å": {"Hf–O": 2.03, "Mg–O": 2.08, "Sr–O": 2.92}, "neighbours": {"Sr": "12 O (4 at 2.92 and 8 at 2.94 Å) [SrO₁₂ cuboctahedron]", "Mg": "6 O (4 at 2.08 and 2 at 2.27 Å) [MgO₆ octahedron, angles 84 to 96°]", "Hf": "6 O (1 at 2.03, 4 at 2.07 and 1 at 2.10 Å) [HfO₆ octahedron]", "O1": "2 Hf at 2.03 Å (180° apart) and 4 Sr at 2.92 Å", "O2": "4 Mg at 2.08 Å and 1 Hf at 2.10 Å", "O3": "2 Hf at 2.07 Å, 1 Mg at 2.27 Å and 2 Sr at 2.94 Å"}, "shortest_distances_of_other_pairs_Å": {"Mg–Mg": 2.92, "Mg–Hf": 3.12, "Sr–Hf": 3.56}, "lowest_mixture_of_other_formulas": [{"formula": "SrHfO3", "space_group": "Pnma", "share_of_atoms": 0.417, "formation_energy_eV_per_atom": -3.652, "structure_is_from": "the Materials Project"}, {"formula": "MgO", "space_group": "Fm-3m", "share_of_atoms": 0.333, "formation_energy_eV_per_atom": -2.973, "structure_is_from": "the Materials Project"}, {"formula": "HfO2", "space_group": "P2_1/c", "share_of_atoms": 0.25, "formation_energy_eV_per_atom": -3.802, "structure_is_from": "the Materials Project"}], "energy_above_that_mixture_meV_per_atom": 74}, "notes_on_the_results": {"notes": ["Through its 12 O, Sr shares faces with 4 Sr and 8 Hf, and corners with 4 Sr and 8 Mg. Through its 6 O, Mg shares edges with 4 Mg and 4 Hf, and corners with 4 Sr and 4 Mg (Mg–O–Mg 167°). Through its 6 O, Hf shares faces with 4 Sr, edges with 4 Mg, and corners with 5 Hf (Hf–O–Hf 177 to 180°).", "No moments survive from a start with parallel spins.", "The band gap is indirect, from the zone-boundary point k = (0.5, 0.5, 0) to Γ. The least direct gap lies at Γ. Here k is in the reciprocal axes of the conventional cell."]}, "run_times": {"relaxation_and_ground_state": ["The learned potential PET-MAD, first guess at the structure, which DFT may not use (12 atoms): 14 s on 4 vCPUs (AMD EPYC).", "r²SCAN single point, 3 runs (12 atoms): from 8 s (243 k-points) to 10 s (64 k-points, spin-polarised) on 4 vCPUs (AMD EPYC), summing to 27 s.", "r²SCAN relaxation (12 atoms, 64 k-points, 5 steps): 12 s on 4 vCPUs (AMD EPYC).", "r²SCAN single point with band energies, 2 runs (12 atoms, 64 k-points): 8 s (bands at 10 k-points) and 14 s (bands at 55 k-points) on 4 vCPUs (AMD EPYC).", "r²SCAN+SOC single point with band energies (12 atoms, 75 k-points, bands at 9 k-points): 20 s on 4 vCPUs (AMD EPYC).", "Together these used 6.3 vCPU-minutes."]}}